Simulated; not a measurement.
{"formula": "Cs3IrCl7", "space_group": "P4/mbm", "property": "electric field gradients and quadrupole couplings", "method": {"name": "r²SCAN+rVV10", "program": "dft", "known_error": "These runs use the DFT code's usual PAW data, as the ground state did."}, "notes": ["The gradients are for atoms at rest. Vzz is the tensor's principal value of largest size. A coupling is the size of eQVzz/h, for the isotope's tabulated quadrupole moment Q (Stone, IAEA, INDC(NDS)-0833, 2021). A site's number counts its element's sites in the structure's order.", "Spin–orbit coupling is left out, which can move the gradients at and beside Ir. In our tests it moved some heavy elements' by next to nothing, and Bi's in Bi₂Se₃ by over half.", "The gradients are those of the magnetic state, whose order, uneven filling of the orbitals or slight distortion can give a site a gradient or an asymmetry that the structure's symmetry forbids. Where it makes a site's atoms differ, the largest is given. An NQR line leaves out the hyperfine field of that order, which would split it.", "The gradient at Ir depends on how its open d shell is filled, which spin–orbit coupling, left out here, can change. In our tests on four salts of Fe with nearly degenerate d orbitals, the splittings were mostly 1.6 to 3 times too large.", "The remaining notes are on the crystal's structure and ground state.", "Without a U, the gap in r²SCAN+rVV10 of a compound with moments on an open d shell can be several times too narrow.", "The magnetic orders were compared without spin–orbit coupling, which is strong on Ir, and can change which is lowest.", "r²SCAN+rVV10 can choose the wrong magnetic order, or give one to a crystal that really has none."], "structure": {"cell": {"a": 9.854, "c": 7.08}, "sites": [["Cs", "2a", 0, 0, 0], ["Cs", "4h", 0.1799, 0.6799, 0.5], ["Ir", "2d", 0, 0.5, 0], ["Cl", "2b", 0, 0, 0.5], ["Cl", "4g", 0.1689, 0.6689, 0], ["Cl", "8k", 0.3828, 0.8828, 0.2308]], "relaxed_in": "r²SCAN+rVV10", "starting_structure": "a calculated one from the Alexandria database"}, "values": {"sites": {"Cs1": {"Vzz_1e21_V_per_m2": -4.57, "asymmetry": 0.0, "isotope": "133Cs", "quadrupole_coupling_size_MHz": 0.379, "highest_NQR_line_MHz": 0.081}, "Cs2": {"Vzz_1e21_V_per_m2": 3.35, "asymmetry": 0.26, "isotope": "133Cs", "quadrupole_coupling_size_MHz": 0.278, "highest_NQR_line_MHz": 0.059}, "Ir": {"Vzz_1e21_V_per_m2": -40.7, "asymmetry": 0.0, "Vzz_axis": "at right angles to c (towards a neighbouring Cl)", "isotope": "191Ir", "quadrupole_coupling_size_MHz": 802, "highest_NQR_line_MHz": 401}, "Cl1": {"Vzz_1e21_V_per_m2": -0.162, "asymmetry": 0.0, "isotope": "35Cl", "quadrupole_coupling_size_MHz": 0.32, "highest_NQR_line_MHz": 0.16}, "Cl2": {"Vzz_1e21_V_per_m2": 22.6, "asymmetry": 0.03, "isotope": "35Cl", "quadrupole_coupling_size_MHz": 44.7, "highest_NQR_line_MHz": 22.3}, "Cl3": {"Vzz_1e21_V_per_m2": 20.7, "asymmetry": 0.34, "isotope": "35Cl", "quadrupole_coupling_size_MHz": 40.9, "highest_NQR_line_MHz": 20.8}}}, "ground_state": {"method": "r²SCAN+rVV10", "program": "dft", "energy_above_hull_meV_per_atom": 32, "magnetic_order": "antiferromagnetic"}, "notes_on_the_results": {"notes": ["Among the atoms of Ir, Vzz lies along 2 different directions.", "By Löwdin's projections in the DFT code, Ir's d orbitals hold 7.38 electrons, and dxy + dx²−y² − (dxz + dyz)/2 − dz² is −0.58, with z along the axis of Vzz. These counts move charge from anions to cations, so they compare only between sites with like neighbours, and to about 0.03 electron. A positive imbalance makes Vzz more positive, but uneven p orbitals, which aren't counted, often outweigh it.", "The gradient at Ir is less sure than the known error says.", "The remaining notes are on the crystal's structure and ground state.", "We don't give the band gap with spin–orbit coupling, which is in doubt."]}, "run_times": {"this_property": ["r²SCAN+rVV10 single point with electric field gradients (44 atoms, 32 k-points, spin-polarised): 87 s on 16 vCPUs (Intel Xeon).", "r²SCAN+rVV10 single point (44 atoms, 32 k-points, spin-polarised): 3.3 min on 16 vCPUs (Intel Xeon).", "Together these used 76 vCPU-minutes."]}}